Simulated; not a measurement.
{"formula": "Sr3La(CN2)2F5", "space_group": "Cm", "property": "phonon spectrum", "method": {"name": "harmonic phonons by finite displacements in r²SCAN", "program": "The DFT code for the forces and phonopy 4.13 for the dynamical matrices, with our own scripts for the force constants, their interpolation and the sums", "known_error": "In our tests of r²SCAN on insulators without moments, the highest optical frequency at Γ, without any longitudinal shift, was typically 1.3% from the measured one (91 crystals) and the entropy at 298 K 1.2% (62), with nine in ten within about 6 and 4%, but one soft polar mode was 30% too low. Those tests had phonopy's usual interpolation, and not this one, which hasn't been tested against measurement. It's least sure for the softest sound waves, which it can make too stiff or too soft, and so for the displacements, above all in layers, chains or molecules."}, "notes": ["The force constants are from frozen waves at 6 distinct wavevectors, on a superlattice that is at least 13 Å across.", "The LO–TO splitting is from Born charges and ε∞ found by perturbation theory with r²SCAN.", "The optical frequencies at Γ are without the shift of the longitudinal modes.", "The sums over the modes are given whether or not the crystal survives to each temperature, and leave out anharmonicity and thermal expansion.", "An instability between the calculated wavevectors could be missed, as could a weak one to a uniform strain.", "The Debye temperature is that of a Debye spectrum with the same mean frequency, and can lie far from the usual one, which rests on the sound waves.", "Wavevectors q are in the reciprocal axes of the conventional cell. After ≡ comes the shortest equivalent one.", "The remaining notes are on the crystal's structure and ground state.", "The gap in r²SCAN is typically 20 to 30% too narrow, by our tests."], "values": {"has_imaginary_modes": false, "highest_frequency_cm-1": 2129, "optical_frequencies_at_gamma_cm-1": [92, 95, 107, 108, 134, 142, 146, 156, 158, 168, 168, 171, 181, 193, 193, 203, 209, 221, 225, 237, 241, 253, 263, 265, 272, 279, 294, 302, 303, 312, 313, 322, 332, 387, 656, 671, 677, 678, 1310, 1312, 2038, 2054], "highest_longitudinal_frequency_at_gamma_cm-1": 2127, "frequencies_at_zone_boundary_cm-1": {"q = (1, 0, 0) ≡ (0, 1, 0)": [47, 53, 65, 95, 100, 110, 120, 137, 144, 146, 150, 161, 167, 174, 180, 186, 199, 201, 202, 219, 228, 231, 239, 244, 250, 262, 273, 285, 290, 292, 298, 306, 308, 321, 340, 364, 369, 656, 672, 677, 679, 1311, 1312, 2034, 2129], "q = (0, 0, 1/2)": [54, 69, 76, 83, 93, 103, 111, 126, 134, 142, 148, 154, 163, 164, 175, 197, 197, 212, 216, 225, 235, 235, 241, 248, 254, 262, 266, 276, 279, 287, 290, 296, 305, 336, 350, 362, 393, 656, 671, 678, 680, 1310, 1312, 2046, 2072], "q = (1, 0, 1/2) ≡ (0, 1, 1/2)": [58, 76, 90, 93, 96, 102, 106, 108, 116, 119, 148, 153, 171, 172, 185, 197, 199, 204, 209, 215, 219, 233, 240, 241, 244, 258, 276, 281, 284, 288, 299, 304, 316, 329, 342, 358, 374, 655, 672, 679, 679, 1311, 1312, 2057, 2093], "q = (1/2, 1/2, 0)": [64, 71, 82, 97, 102, 106, 108, 117, 122, 130, 140, 151, 155, 165, 182, 191, 200, 204, 211, 222, 223, 234, 239, 243, 255, 266, 274, 278, 285, 292, 298, 300, 317, 334, 345, 351, 384, 666, 667, 677, 678, 1311, 1312, 2055, 2076], "q = (1/2, 1/2, 1/2)": [69, 78, 84, 90, 97, 101, 108, 118, 124, 130, 137, 152, 154, 169, 177, 197, 201, 204, 212, 221, 224, 234, 242, 248, 254, 262, 271, 275, 283, 292, 298, 301, 317, 340, 342, 363, 373, 666, 666, 678, 679, 1311, 1312, 2061, 2062]}, "dispersion_cm-1": {"(ζ, 0, 0)": {"ζ = 0": [0, 0, 0, 92, 107, 108, 113, 134, 142, 146, 157, 158, 168, 168, 171, 181, 193, 193, 204, 213, 225, 235, 241, 253, 257, 265, 272, 278, 289, 302, 303, 312, 313, 321, 332, 370, 387, 662, 671, 677, 678, 1310, 1312, 2054, 2056], "ζ = 1/2*": [55, 72, 82, 100, 100, 104, 114, 114, 127, 131, 142, 150, 154, 167, 178, 190, 200, 208, 210, 225, 226, 231, 237, 240, 256, 271, 274, 275, 287, 290, 297, 302, 319, 335, 339, 352, 384, 666, 668, 677, 678, 1310, 1313, 2050, 2079], "ζ = 1": [47, 53, 65, 95, 100, 110, 120, 137, 144, 146, 150, 161, 167, 174, 180, 186, 199, 201, 202, 219, 228, 231, 239, 244, 250, 262, 273, 285, 290, 292, 298, 306, 308, 321, 340, 364, 369, 656, 672, 677, 679, 1311, 1312, 2034, 2129]}, "(0, ζ, 0)": {"ζ = 0": [0, 0, 0, 95, 96, 108, 110, 134, 146, 147, 156, 159, 168, 171, 171, 182, 193, 203, 206, 209, 221, 233, 237, 243, 263, 265, 271, 279, 294, 302, 303, 310, 312, 322, 332, 368, 387, 656, 671, 677, 678, 1311, 1312, 2038, 2127], "ζ = 1/2*": [30, 36, 69, 92, 98, 108, 111, 127, 139, 145, 151, 163, 171, 178, 183, 187, 189, 201, 204, 216, 223, 229, 239, 241, 257, 265, 271, 283, 295, 300, 303, 304, 308, 324, 335, 363, 380, 656, 672, 677, 679, 1311, 1312, 2036, 2128], "ζ = 1": [47, 53, 65, 95, 100, 110, 120, 137, 144, 146, 150, 161, 167, 174, 180, 186, 199, 201, 202, 219, 228, 231, 239, 244, 250, 262, 273, 285, 290, 292, 298, 306, 308, 321, 340, 364, 369, 656, 672, 677, 679, 1311, 1312, 2034, 2129]}, "(0, 0, ζ)": {"ζ = 0": [0, 0, 0, 92, 97, 107, 108, 136, 142, 146, 158, 166, 168, 168, 173, 181, 193, 199, 203, 221, 225, 231, 241, 251, 253, 263, 272, 279, 284, 302, 303, 312, 313, 321, 331, 372, 388, 656, 671, 678, 680, 1310, 1312, 2054, 2070], "ζ = 1/4*": [37, 40, 72, 85, 95, 106, 108, 123, 136, 143, 152, 156, 165, 172, 182, 190, 197, 205, 210, 221, 227, 233, 238, 252, 253, 265, 271, 277, 283, 287, 297, 301, 311, 328, 346, 365, 390, 656, 671, 678, 680, 1310, 1312, 2050, 2071], "ζ = 1/2": [54, 69, 76, 83, 93, 103, 111, 126, 134, 142, 148, 154, 163, 164, 175, 197, 197, 212, 216, 225, 235, 235, 241, 248, 254, 262, 266, 276, 279, 287, 290, 296, 305, 336, 350, 362, 393, 656, 671, 678, 680, 1310, 1312, 2046, 2072]}}, "density_of_states": {"bin_width_cm-1": 200, "percent_of_modes": [38, 45, 0, 9, 0, 0, 4, 0, 0, 0, 4]}, "mean_frequency_cm-1": 382, "mean_frequency_by_element_cm-1": {"Sr": 139, "La": 138, "C": 855, "N": 538, "F": 261}, "debye_temperature_of_the_mean_frequency_K": 732, "widest_gap_cm-1": 720, "branch_groups": [{"branches": 37, "range_cm-1": [0, 393], "kinetic_energy_percent": {"F": 41, "Sr": 24, "N": 22}}, {"branches": 4, "range_cm-1": [655, 680], "kinetic_energy_percent": {"C": 68, "N": 32}}, {"branches": 2, "range_cm-1": [1309, 1314], "kinetic_energy_percent": {"N": 100}}, {"branches": 2, "range_cm-1": [2034, 2129], "kinetic_energy_percent": {"C": 70, "N": 29}}], "zero_point_energy_meV_per_atom": 71.0, "vibrational_free_energy_meV_per_atom": {"50 K": 71, "100 K": 69, "200 K": 56, "298 K": 35, "600 K": -65, "1000 K": -252}, "vibrational_entropy_J_per_K_mol_atoms": {"50 K": 1.9, "100 K": 6.8, "200 K": 16.6, "298 K": 24.0, "600 K": 38.8, "1000 K": 50.7}, "isochoric_heat_capacity_J_per_K_mol_atoms": {"50 K": 4.1, "100 K": 10.6, "200 K": 17.2, "298 K": 19.7, "600 K": 22.5, "1000 K": 23.8}, "isochoric_specific_heat_at_298_K_J_per_g_K": 0.513, "mean_on_site_force_constant_N_per_m": {"Sr": 121, "La": 196, "C": 865, "N": 479, "F": 82}, "rms_displacement_along_one_axis_at_298_K_Å": {"Sr": 0.091, "La": 0.078, "C": 0.1, "N": 0.127, "F": 0.103}, "rms_displacement_along_one_axis_at_0_K_Å": {"Sr": 0.041, "La": 0.033, "C": 0.06, "N": 0.071, "F": 0.062}, "rms_displacement_by_axis_at_298_K_Å": {"Sr": {"a": 0.088, "b": 0.093, "c": 0.091}, "La": {"a": 0.077, "b": 0.08, "c": 0.077}, "C": {"a": 0.105, "b": 0.096, "c": 0.096}, "N": {"a": 0.134, "b": 0.115, "c": 0.123}, "F": {"a": 0.103, "b": 0.104, "c": 0.103}}}, "structure": {"cell": {"a": 6.573, "b": 11.541, "c": 6.548, "beta": 119.81}, "sites": [["Sr", "2a", 0, 0, 0], ["Sr", "4b", 0.1735, 0.3418, 0.3314], ["La", "2a", 0.3319, 0, 0.6646], ["C", "4b", 0.1861, 0.2486, 0.8235], ["N", "4b", 0.1132, 0.3363, 0.7015], ["N", "4b", 0.2604, 0.1604, 0.9427], ["F", "2a", 0.4129, 0, 0.3367], ["F", "2a", 0.6592, 0, 0.0682], ["F", "2a", 0.924, 0, 0.5884], ["F", "4b", 0.061, 0.1383, 0.336]], "relaxed_in": "r²SCAN", "starting_structure": "a calculated one from the Materials Project"}, "ground_state": {"method": "r²SCAN", "program": "dft", "energy_above_hull_meV_per_atom": 0, "magnetic_order": "none"}, "notes_on_the_results": {"notes": ["For the interpolation, each force constant, apart from the dipoles' part, which is summed by Ewald's method, is shared among its pair's periodic images, with weights that fall as the seventh power of their distance, and the shares are then adjusted to meet Born and Huang's conditions of rotational invariance and zero stress. That leaves the modes at the superlattice's own wavevectors as they were calculated.", "The zone's boundary is listed only where a wave doubles the cell. The softest mode there has 36% of its kinetic energy on Sr, 29% on La, 18% on N and 16% on F, and moves the atoms mostly along a. N moves furthest.", "The dispersion's lines are in the reciprocal axes of the conventional cell, and run from Γ up to the wave that doubles the primitive cell. A point with * is interpolated, which is least sure for the lowest branches, and can make a real mode imaginary, or an imaginary one real. At ζ = 0 the longitudinal modes have their shift for that direction."]}, "run_times": {"this_property": ["r²SCAN single point, 51 runs (15 atoms, 48 k-points): 13 to 23 s each on 4 vCPUs (AMD EPYC), summing to 15 min.", "r²SCAN single point, 169 runs (30 atoms, 24 k-points): 9 to 17 s each on 16 vCPUs (AMD EPYC), summing to 34 min.", "r²SCAN DFPT permittivity and Born charges with their ground state (15 atoms, 48 k-points, further k-points of its own for the field's response): 15 s on 16 vCPUs (AMD EPYC).", "phonopy, phonon spectrum and thermal properties from given force constants (15 atoms): 7 s on 4 vCPUs (AMD EPYC).", "phonopy, phonon spectrum and thermal properties from given force constants (15 atoms): 59 s on 1 vCPU (Intel Xeon).", "phonopy, phonon density of states from given force constants (15 atoms): 24 s on 1 vCPU (Intel Xeon).", "phonopy, phonon dispersion from given force constants (15 atoms): 1 s on 1 vCPU (Intel Xeon).", "Together these used 10 vCPU-hours."]}}